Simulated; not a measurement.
{"material": "amorphous SrTiO₃", "defect": "Eu in place of Sr", "method": "These results are calculated by density functional theory, in the hybrid HSE06 unless a key names another functional. The film is modelled by 6 periodic cells, with no surface, which were chosen from 8 for a low energy and a wide gap. First the learned potential PET-MAD-S 1.6 quenched them from the melt at about 60 K/ps, with springs to keep hot anions from pairing. r²SCAN then aged each by keeping whichever of over 100 local disturbances lowered it, and r²SCAN+rVV10 relaxed it to zero stress. Plain r²SCAN then relaxed its atoms once more. Each site is a random Sr atom of a cell. The film only relaxes about the defect, and isn't melted or annealed with it, so an impurity that was there during growth may be bonded otherwise. Our plane-wave PAW DFT code relaxed each charge at fixed volume and spin, first in r²SCAN (500 eV) from distorted starts and from the neighbouring charges' structures, and then in HSE06 (450 eV) from the best of those, at Γ. Spin–orbit coupling and zero-point motion are left out. Charged cells have Kumagai and Oba's correction, and vertical levels that of Gake et al., both in our own code, with the film's dielectric constants from perturbation theory in r²SCAN, at Γ in one to three of its cells.", "known_error": "In our tests, mostly on vacancies, H and main-group guests in oxides and nitrides, a site's thermodynamic level in HSE06 moved by 0.05 eV in VASP at the same structures (root mean square), by 0.2 in a cell four times as large, and by 0.2 with 60% more starts, which moved a mean of six sites by 0.1. Most hardly moved, and a few by 1 eV or more. Those starts moved HSE06's vertical levels by 0.4 eV, and formation energies in both HSE06 and r²SCAN by 0.2, apart from two sites in Si₃N₄. Where we compared them, HSE06's gaps of such cells lay from about 1.5 eV under measured ones (SiO₂ and AlN) to about 1 over (Nb₂O₅), so whether a level near an edge is in a real film's gap isn't settled.", "check_against_measurements": "In HSE06, eleven vertical levels in amorphous oxides were 0.9 eV from measured absorption, photoemission and detrapping energies (root mean square), which misses our bar of 0.6, though an absorption also has the attraction that these leave out. The error in a change was 1.2 eV, against 2.1 for predicting none. HSE06's thermodynamic levels in two silicate glasses failed against redox potentials in melts: under 80% of pairs were in order, and changes were worse than predicting none. A melt compensates each charge and these cells don't, and the errors follow the defect's charge, by about 1 eV for each unit.", "warnings": ["Where a relaxed state has an unpaired hole on the film's anions, its spin was only tried parallel to the 4f shell's."], "definitions": "A level is the Fermi level at which two relaxed charges are equal in energy, whatever barrier lies between them. A vertical level keeps the atoms of its first charge, and has no attraction between electron and hole. Each method's edges are its own highest filled and lowest empty levels of the same cell with nothing added. They can be tail states, and they and the film's own traps can lie on the miscoordinated atoms that a fast quench leaves. U is the level at which a charge gains an electron less that at which it loses one. It is given only at sites where every carrier is on or beside the defect, and the spin on the Eu changes in both steps with no bond between anions made or broken, so its mean needn't be the difference of the mean levels. A carrier counts as spread if under about half of it lies in a sphere of 15 atoms' volume. So small a cell can't hold a shallow, hydrogen-like state. A state with no unpaired electron is spin-restricted. Each method has its own state of each charge, which is the lowest that it found, except that one with a spread carrier has to be 0.7 eV lower to count, and one with a carrier trapped elsewhere 0.5 eV. Charges that weren't tried can be lower, as the film itself can trap further carriers. A bond is any contact within 0.45 Å of the covalent radii's sum that no third atom bridges at over 80°. Formation energies have the Fermi level at the method's own valence edge, and exchange atoms with distorted bcc Eu and fcc Sr. They leave out what the glass itself gained, where undoing the defect shows a gain. If the Eu held all the change, its formal valence would be the charge plus 2.", "charges_tried": ["+1", "0", "−1"], "sites": 6, "levels": [{"charges": "+1/0", "above_valence_edge_in_hse06_ev": {"mean": 2.8, "standard_deviation": 0.14, "sites": 6}, "below_conduction_edge_in_hse06_ev": {"mean": 2.0, "standard_deviation": 0.28, "sites": 6}, "above_valence_edge_by_site_in_hse06_ev": [2.92, 2.6, 2.8, 2.74, 2.75, 2.99], "above_valence_edge_in_r2scan_ev": {"mean": 1.87, "standard_deviation": 0.08, "sites": 6}}, {"charges": "0/−1", "above_valence_edge_in_hse06_ev": {"mean": 4.04, "standard_deviation": 0.15, "sites": 6}, "below_conduction_edge_in_hse06_ev": {"mean": 0.77, "standard_deviation": 0.06, "sites": 6}, "above_valence_edge_by_site_in_hse06_ev": [4.11, 4.21, 3.81, 4.01, 4.16, 3.93], "above_valence_edge_in_r2scan_ev": {"mean": 3.41, "standard_deviation": 0.15, "sites": 6}, "notes_on_hse06": ["At all 6 sites a carrier lies mainly on the film's atoms beyond the defect's first neighbours at charge −1, in a trap that the film has anyway or that the defect made."]}], "vertical_levels": [{"from_charge": "+1", "to_charge": "0", "above_valence_edge_in_hse06_ev": {"mean": 3.99, "standard_deviation": 0.11, "sites": 6}, "below_conduction_edge_in_hse06_ev": {"mean": 0.81, "standard_deviation": 0.23, "sites": 6}, "above_valence_edge_by_site_in_hse06_ev": [4.15, 3.91, 3.97, 3.93, 3.9, 4.11]}, {"from_charge": "0", "to_charge": "+1", "above_valence_edge_in_hse06_ev": {"mean": 1.51, "standard_deviation": 0.12, "sites": 6}, "below_conduction_edge_in_hse06_ev": {"mean": 3.29, "standard_deviation": 0.26, "sites": 6}, "above_valence_edge_by_site_in_hse06_ev": [1.51, 1.38, 1.55, 1.48, 1.45, 1.72]}], "states_in_hse06": [{"charge": "+1", "sites_by_where_its_carriers_lie": {"on or beside the defect": 6}, "sites_where_it_is_the_lowest_of_the_charges_tried_somewhere_in_the_gap": 6, "sites_by_unpaired_electrons": {"6": 6}, "sites_by_element_with_most_spin": {"Eu": 6}, "spin_on_the_added_Eu_where_the_state_has_unpaired_electrons": {"mean": 6.02, "standard_deviation": 0.01, "sites": 6}, "bonds_of_the_added_Eu": {"O": {"mean_number": 7.0, "mean_length_angstrom": 2.45}}, "formation_energy_in_r2scan_ev": {"mean": -1.87, "standard_deviation": 0.11, "sites": 6}}, {"charge": "0", "sites_by_where_its_carriers_lie": {"on or beside the defect": 6}, "sites_where_it_is_the_lowest_of_the_charges_tried_somewhere_in_the_gap": 6, "sites_by_unpaired_electrons": {"7": 6}, "sites_by_element_with_most_spin": {"Eu": 6}, "spin_on_the_added_Eu_where_the_state_has_unpaired_electrons": {"mean": 6.92, "standard_deviation": 0.01, "sites": 6}, "bonds_of_the_added_Eu": {"O": {"mean_number": 6.8, "mean_length_angstrom": 2.59}}, "formation_energy_in_r2scan_ev": {"mean": 0.0, "standard_deviation": 0.05, "sites": 6}}, {"charge": "−1", "sites_by_where_its_carriers_lie": {"some trapped elsewhere in the film": 6}, "sites_where_it_is_the_lowest_of_the_charges_tried_somewhere_in_the_gap": 6, "sites_by_unpaired_electrons": {"8": 6}, "sites_by_element_with_most_spin": {"Eu": 6}, "spin_on_the_added_Eu_where_the_state_has_unpaired_electrons": {"mean": 6.92, "standard_deviation": 0.01, "sites": 6}, "bonds_of_the_added_Eu": {"O": {"mean_number": 6.8, "mean_length_angstrom": 2.59}}, "formation_energy_in_r2scan_ev": {"mean": 3.42, "standard_deviation": 0.19, "sites": 6}}], "film": {"cells": 6, "atoms_in_a_cell": {"O": 63, "Sr": 21, "Ti": 21}, "atoms_of_all_its_cells_by_number_of_bonds_in_r2scan": {"O": {"2": 2, "3": 56, "4": 251, "5": 65, "6": 4}, "Sr": {"4": 1, "5": 1, "6": 40, "7": 49, "8": 28, "9": 6, "11": 1}, "Ti": {"4": 16, "5": 76, "6": 34}}, "density_in_r2scan_rvv10_g_per_cm3": 4.22, "static_dielectric_constant_in_r2scan": 15.33, "electronic_dielectric_constant_in_r2scan": 3.77, "gap_in_hse06_ev": 4.81, "gap_in_r2scan_ev": 3.46, "cells_found_to_trap_one_hole_stably_with_nothing_added_in_hse06": "6 of 6", "level_of_that_hole_above_valence_edge_in_hse06_ev": {"mean": 0.97, "standard_deviation": 0.1, "sites": 6}, "cells_found_to_trap_one_electron_stably_with_nothing_added_in_hse06": "6 of 6", "level_of_that_electron_above_valence_edge_in_hse06_ev": {"mean": 4.03, "standard_deviation": 0.15, "sites": 6}}, "run_times": ["a batch of r²SCAN relaxations in our DFT code, 64 runs (105 atoms): 13 to 800 s each on 16 vCPUs (AMD EPYC).", "a batch of HSE06 relaxations in our DFT code, 35 runs (105 atoms): 33 to 1,290 s each on 16 vCPUs (AMD EPYC).", "a batch of HSE06 single points in our DFT code, 6 runs (105 atoms): 225 to 308 s each on 16 vCPUs (AMD EPYC)."]}